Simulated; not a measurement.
{"formula": "KV(HPO3)2", "space_group": "Cmc2_1", "property": "vacancy", "of": {"defect": "P vacancy", "site": ["P", "4a", 0, 0.4978, 0.8527], "charge": 0}, "method": {"name": "r²SCAN+U (U = 1 eV on V) supercell, relaxed in a fixed cell", "program": "dft", "known_error": ""}, "notes": ["It is in a ferromagnetic supercell of 96 atoms that repeats every 10.6 Å.", "No start put an electron or a hole on a chosen atom, so a lower state in which one is trapped may have been missed.", "In the compound the chemical potential of P is at most its element's, and wherever it is lower, the vacancy costs less by as much.", "Only the neutral defect was calculated, though in a crystal with a gap a charged one may cost less.", "An element's sites are numbered in the order in which the structure lists them.", "The remaining notes are on the crystal's structure and ground state.", "In our tests on oxides, the gap in r²SCAN with a U missed measured ones by 0.5 eV on average, and was about as often too wide as too narrow.", "r²SCAN+U can choose the wrong magnetic order, or give one to a crystal that really has none.", "With a U, an order of the d orbitals can distort a crystal far more than it really does."], "caution": "The crystal's structure or ground state is in some doubt; see the notes after the results.", "structure": {"cell": {"a": 5.318, "b": 9.311, "c": 12.186}, "sites": [["K", "4a", 0, 0.1646, 0], ["V", "4a", 0, 0.1683, 0.2954], ["H", "4a", 0, 0.1674, 0.5506], ["H", "4a", 0, 0.4984, 0.7386], ["P", "4a", 0, 0.1661, 0.6649], ["P", "4a", 0, 0.4978, 0.8527], ["O", "4a", 0, 0.0089, 0.6975], ["O", "4a", 0, 0.3472, 0.394], ["O", "8b", 0.2358, 0.4175, 0.8924], ["O", "8b", 0.2383, 0.2463, 0.6983]], "relaxed_in": "r²SCAN+U (U = 1 eV on V)", "starting_structure": "a calculated one from the Materials Cloud three-dimensional crystals database, as copied in the data set Massive Atomic Diversity"}, "values": {"formation_energy_with_its_atom_put_in_its_element_eV": 3.98, "the_same_with_no_atom_moved_eV": 13.12, "element_as": "black P (space group Cmce; measured enthalpies usually start from red P or else from white P, which lies higher)", "change_of_net_moment_muB": -3.0}, "ground_state": {"method": "r²SCAN+U", "program": "dft", "energy_above_hull_meV_per_atom": 0, "magnetic_order": "ferromagnetic", "kind_of_order_is_decided_in_this_method": false}, "notes_on_the_results": {"notes": ["Of the sites that DFT relaxed, the cheapest is P2.", "Relaxing moves the nearest atoms: 1 H by 0.65 Å inwards; 3 O by 0.10 to 0.24 Å outwards. That counts only the distance from the site, and the whole move is up to 1.72 Å. The distances that shorten by 0.4 Å or more, to under 3.6 Å, are 1 O–V from 2.05 to 1.60 Å, 1 H–O from 2.38 to 0.98 Å, 1 H–K from 4.45 to 3.11 Å, 1 H–V from 3.16 to 2.48 Å, 1 H–K from 4.43 to 3.28 Å, 1 H–O from 2.38 to 1.95 Å and 3 more, which may include new bonds.", "The crystal's gap in r²SCAN+U is 1.28 eV, and the vacancy leaves 2.0 empty states in it, about 0.6 eV above the valence band.", "A learned potential (PET-OMat) gave DFT its first guess. It also pushed the atoms around this vacancy to look for other minima, and the lowest that it reached in that way led DFT to the form that counts. Such a search can miss a still lower one. Nine further starting structures for DFT, on one of the sites, had a new bond or two between the vacancy's anions, or one anion moved into the empty site. Those gave no clearly lower form. Also relaxed: P2 from the undistorted crystal, 0.04 eV higher (its largest move is H's 1.72 Å and its shortest new contact is H–O at 0.98 Å); P2 from its first guess, 0.24 eV higher (its largest move is H's 1.78 Å and its shortest new contact is H–O at 1.22 Å); P2 from a starting structure with an anion in the empty site, 2.84 eV higher (its largest move is H's 1.54 Å and its shortest new contact is H–O at 0.99 Å); P2 from a starting structure with bonded anions, 3.52 eV higher; P2 from a starting structure with bonded anions, 3.71 eV higher; P2 from a starting structure with bonded anions, 6.60 eV higher; P2 from a starting structure with bonded anions, 6.73 eV higher. A further site was relaxed only with that potential, which puts P1 higher, though it can misrank them.", "The remaining notes are on the crystal's structure and ground state.", "The crystal's relaxation began in space group P6_3mc with 24 atoms in the primitive cell, and didn't keep that symmetry.", "The magnetic order is undecided, since the lowest states are too close to rank with confidence.", "The gap depends on the order: in r²SCAN+U and on the same k-points, another state, with opposed spins and no net moment, has a gap that is 0.33 eV wider."]}, "run_times": {"this_property": ["The learned potential PET-OMat, relaxations of a supercell with a vacancy (95 atoms, 2 defect positions): 7.0 min on 16 vCPUs (AMD EPYC).", "r²SCAN+U relaxation in a fixed cell, 13 runs (6 k-points, spin-polarised): from 76 s (96 atoms, 6 steps) to 4.8 min (95 atoms, 19 steps) on 16 vCPUs (AMD EPYC), summing to 44 min.", "r²SCAN+U single point, 4 runs (spin-polarised): from 15 s (24 atoms, 108 k-points) to 2.1 min (95 atoms, 3×3×3 k-mesh) on 16 vCPUs (AMD EPYC), summing to 5.0 min.", "r²SCAN+U single point (24 atoms, 24 k-points, spin-polarised): 15 s on 4 vCPUs (AMD EPYC).", "Together these used 15 vCPU-hours.", "Its runs, timed or not, include those on the perfect crystal, but not any shared ones behind its element's energy."]}}